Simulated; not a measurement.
{"film": "amorphous InGaZnO₄ of low density (5.53 g/cm³)", "defect": "none", "method": "Plane-wave PAW DFT in VASP 6.6.1, with the potentials In_d, Ga_d_GW, Zn, O and H, at 450 eV, in a periodic amorphous cell of about 72 metal atoms, made self-consistent at the one k-point (¼, ¼, ¼). Each run begins with a rough one in PBEsol, which in a charged cell gives a BRMIX warning, as it starts from neutral atoms. Every run is a single point at a structure that r²SCAN relaxed in our DFT code, in a cell that a learned potential had quenched. r²SCAN and LAK are meta-GGAs, and HSE06 is a screened hybrid. A quadrupole coupling, as NMR sees it, is C_Q = eQV_zz/h, where V_zz is the largest principal value in size of the electric field gradient at the nucleus, with the atoms at rest and no spin. η is that tensor's asymmetry, from 0 to 1, and near 1 the sign of C_Q means little. Q is 2.85783 for ²H, −25.58 for ¹⁷O, 772 for ¹¹⁵In, 107 for ⁷¹Ga and 122 for ⁶⁷Zn, in mb (Pyykkö, Mol. Phys. 116, 1328, 2018), the last good to 8%. The cores are frozen, so their polarisation is left out. Semicore r²SCAN frees the s and p shells under the metals' d shells, with their _sv_GW potentials at 520 eV. In, Ga and Zn count as bonded to O within 2.65, 2.35 and 2.5 Å, and to H within 2.45, 2.2 and 2.25, and H to O within 1.3.", "film's_making": "The film is modelled by 8 cubic, periodic and stoichiometric cells of 168 atoms, with no surface and no hydrogen of their own. A learned potential cooled each from a melt, at 10 K/ps from 1,900 to 700 K, in a swollen box that it then released, which left it less dense, with wider voids. r²SCAN relaxed the cells to zero pressure, though a cube keeps a shear stress of about 1 GPa, and aged them: it put a vacancy (neutral, and +2) or a proton at each O, or a hydride beside each metal atom, relaxed, undid that and relaxed again, and kept any form that was over 0.04 eV lower with no O–O or metal–metal bond. A wider search can still find lower ones. A sputtered or ALD film isn't made so, and its structure may differ.", "known_errors": "Against PySCF's r²SCAN with all electrons in 11 small molecules, the gradients at In, Ga and Zn were on average 10 to 12% too small with the usual potentials, and 2 to 4% with semicore ones, which free the next s and p shells. With either they were about 4% too small at O, and 3% too large at H. In four cells of amorphous InGaZnO₄, semicore potentials raised In's by 10%, Ga's by 9% and Zn's by 4%. No value here is corrected for that. In five defects' cells with the usual potentials, a cutoff of 600 eV or four k-points moved an element's in r²SCAN by under 1% on average. No larger cell was tried, and no second code has repeated a film.", "lab_check": "Against seven measured couplings of Zn, Ga and O in crystalline oxides and hydroxides, r²SCAN's median miss was 20%, which misses our bar of 15%, LAK's 20% and HSE06's 18%. r²SCAN's were 20 to 26% too small at three Ga, 43% at the one Zn, and up to 17% too large at three O. With semicore potentials, which we tried afterwards, its median miss was 18%. We found none at In or H, or in a film.", "series": "Quadrupole couplings: perfect cells of amorphous InGaZnO₄ of low density (5.53 g/cm³)", "cell": {"name": "cell 1", "atoms": "In24 Ga24 Zn24 O96", "side_Å": 13.11, "film's_density_g/cm³": 5.53}, "¹¹⁵In": {"columns": "the atom (and its neighbours), its shortest and longest bonds in Å, C_Q in MHz in r²SCAN, LAK, HSE06 and semicore r²SCAN, and η in r²SCAN", "rows": ["0 (6 O) 2.08 2.49 -139 -139 -147 -151 1.00", "1 (5 O) 2.09 2.43 -189 -186 -198 -199 0.35", "2 (6 O) 2.08 2.47 179 178 190 205 0.77", "3 (5 O) 2.06 2.32 -300 -295 -320 -333 0.26", "4 (5 O) 2.03 2.40 256 253 268 284 0.96", "5 (5 O) 2.05 2.22 163 160 172 161 0.53", "6 (6 O) 2.09 2.49 -240 -240 -254 -256 0.78", "7 (5 O) 2.06 2.25 275 272 289 297 0.12", "8 (6 O) 2.13 2.46 -169 -166 -179 -190 0.62", "9 (6 O) 2.10 2.26 186 185 193 206 0.67", "10 (5 O) 2.05 2.22 -203 -199 -214 -217 0.76", "11 (6 O) 2.14 2.34 -155 -150 -163 -180 0.56", "12 (6 O) 2.11 2.32 -158 -156 -167 -179 0.35", "13 (6 O) 2.12 2.29 196 194 207 213 0.67", "14 (6 O) 2.10 2.35 232 230 244 257 0.59", "15 (6 O) 2.13 2.55 163 161 174 177 0.90", "16 (6 O) 2.10 2.55 228 226 240 243 0.27", "17 (6 O) 2.10 2.38 -161 -160 -170 -178 0.83", "18 (5 O) 2.03 2.22 228 226 238 247 0.85", "19 (6 O) 2.08 2.55 -222 -219 -235 -240 0.88", "20 (5 O) 2.09 2.29 -261 -256 -276 -298 0.98", "21 (5 O) 2.06 2.26 -152 -150 -160 -170 0.38", "22 (5 O) 2.04 2.30 -283 -281 -299 -305 0.87", "23 (5 O) 2.08 2.17 -182 -180 -193 -198 0.62"], "mean_size_of_C_Q_MHz": {"all": {"r²SCAN": 205, "LAK": 203, "HSE06": 216, "semicore r²SCAN": 224}, "the 11 with 5 O": {"r²SCAN": 226, "LAK": 223, "HSE06": 239, "semicore r²SCAN": 246}, "the 13 with 6 O": {"r²SCAN": 187, "LAK": 185, "HSE06": 197, "semicore r²SCAN": 206}}}, "⁷¹Ga": {"columns": "the atom (and its neighbours), its shortest and longest bonds in Å, C_Q in MHz in r²SCAN, LAK, HSE06 and semicore r²SCAN, and η in r²SCAN", "rows": ["24 (4 O) 1.82 1.88 12.4 12.5 13.0 13.5 0.98", "25 (4 O) 1.80 1.95 25.3 25.5 26.3 27.4 0.62", "26 (4 O) 1.82 1.86 12.1 12.1 12.5 13.0 0.28", "27 (4 O) 1.82 1.93 18.3 18.4 19.2 19.9 0.48", "28 (5 O) 1.87 2.06 16.7 16.7 17.2 18.3 0.94", "29 (4 O) 1.85 1.91 14.0 14.2 14.5 15.0 0.60", "30 (4 O) 1.82 1.87 12.7 12.7 13.2 13.8 0.43", "31 (5 O) 1.89 2.10 12.0 12.3 12.5 12.4 0.78", "32 (5 O) 1.85 2.05 -18.6 -18.6 -19.4 -20.3 0.65", "33 (4 O) 1.80 1.90 -22.5 -22.6 -23.8 -25.0 0.52", "34 (4 O) 1.83 1.87 -12.6 -12.5 -13.0 -14.0 0.37", "35 (4 O) 1.81 1.86 12.6 12.6 13.0 14.3 0.40", "36 (5 O) 1.84 2.27 -20.7 -20.8 -21.6 -22.6 0.56", "37 (4 O) 1.81 1.86 10.2 10.1 10.6 11.1 0.35", "38 (4 O) 1.82 1.88 16.8 16.8 17.3 18.2 0.64", "39 (4 O) 1.82 1.87 12.8 12.8 13.1 14.3 0.65", "40 (4 O) 1.81 1.86 12.7 12.6 13.2 13.9 0.68", "41 (4 O) 1.79 1.85 -10.6 -10.6 -11.0 -11.7 0.46", "42 (4 O) 1.80 1.91 19.6 19.6 20.4 20.8 0.40", "43 (4 O) 1.82 1.87 17.1 17.0 17.6 18.3 0.61", "44 (4 O) 1.80 1.90 20.8 20.8 21.7 22.4 0.73", "45 (4 O) 1.83 1.86 12.6 12.6 13.3 13.9 0.26", "46 (4 O) 1.80 1.88 -10.4 -10.4 -10.9 -11.8 0.54", "47 (4 O) 1.80 1.86 -16.9 -16.9 -17.6 -18.3 0.82"], "mean_size_of_C_Q_MHz": {"all": {"r²SCAN": 15.5, "LAK": 15.5, "HSE06": 16.1, "semicore r²SCAN": 16.8}, "the 20 with 4 O": {"r²SCAN": 15.2, "LAK": 15.2, "HSE06": 15.8, "semicore r²SCAN": 16.5}, "the 4 with 5 O": {"r²SCAN": 17.0, "LAK": 17.1, "HSE06": 17.6, "semicore r²SCAN": 18.4}}}, "⁶⁷Zn": {"columns": "the atom (and its neighbours), its shortest and longest bonds in Å, C_Q in MHz in r²SCAN, LAK, HSE06 and semicore r²SCAN, and η in r²SCAN", "rows": ["48 (4 O) 1.93 2.06 -21.8 -22.3 -22.8 -22.3 0.48", "49 (4 O) 1.89 2.03 21.2 21.6 21.6 21.6 0.57", "50 (4 O) 1.87 2.10 26.7 27.0 27.1 27.5 0.93", "51 (4 O) 1.91 2.03 -14.0 -14.1 -14.6 -14.3 0.89", "52 (4 O) 1.93 2.01 27.7 28.1 27.7 30.0 0.60", "53 (4 O) 1.91 1.97 43.0 43.6 43.2 45.1 0.30", "54 (4 O) 1.93 2.00 -15.7 -15.9 -16.4 -15.8 0.28", "55 (5 O) 1.94 2.29 14.9 15.3 15.4 -15.0 0.99", "56 (4 O) 1.94 2.00 14.7 14.9 14.9 16.0 0.76", "57 (4 O) 1.90 2.04 -19.9 -20.0 -21.0 -20.6 0.66", "58 (4 O) 1.91 2.05 17.2 17.5 17.7 17.5 0.39", "59 (4 O) 1.94 2.04 22.5 22.9 23.0 23.1 0.75", "60 (4 O) 1.89 2.06 -23.2 -23.4 -24.1 -23.6 0.80", "61 (4 O) 1.92 1.99 25.7 26.1 26.0 26.2 0.04", "62 (4 O) 1.94 2.04 12.7 12.8 13.0 14.1 0.78", "63 (4 O) 1.95 2.00 -15.7 -15.9 -16.2 -16.3 0.57", "64 (4 O) 1.94 2.04 -23.6 -23.9 -24.7 -24.3 0.67", "65 (4 O) 1.91 2.03 -21.8 -22.2 -22.9 -23.4 0.43", "66 (4 O) 1.87 2.06 22.5 22.7 22.9 22.5 0.72", "67 (4 O) 1.88 2.16 -25.8 -26.1 -26.6 -27.6 0.97", "68 (5 O) 1.97 2.42 15.8 16.2 16.5 16.6 0.65", "69 (5 O) 1.99 2.32 28.1 28.9 28.2 29.3 0.03", "70 (4 O) 1.87 2.02 -19.0 -19.2 -19.8 -19.6 0.52", "71 (5 O) 1.91 2.41 -18.8 -19.2 -19.6 -19.2 0.63"], "mean_size_of_C_Q_MHz": {"all": {"r²SCAN": 21.3, "LAK": 21.7, "HSE06": 21.9, "semicore r²SCAN": 22.1}, "the 20 with 4 O": {"r²SCAN": 21.7, "LAK": 22.0, "HSE06": 22.3, "semicore r²SCAN": 22.6}, "the 4 with 5 O": {"r²SCAN": 19.4, "LAK": 19.9, "HSE06": 19.9, "semicore r²SCAN": 20.0}}}, "¹⁷O": {"columns": "the atom (and its neighbours), its shortest and longest bonds in Å, C_Q in MHz in r²SCAN, LAK, HSE06 and semicore r²SCAN, and η in r²SCAN", "rows": ["72 (In3Ga) 1.86 2.29 -2.58 -2.38 -2.68 -2.59 0.70", "73 (In2GaZn) 2.03 2.18 -2.30 -2.22 -2.37 -2.31 0.79", "74 (InGaZn) 1.80 2.14 5.01 4.66 5.21 5.02 0.85", "75 (InGaZn2) 1.82 2.47 -2.63 -2.45 -2.74 -2.63 0.94", "76 (InGaZn) 1.81 2.10 5.02 4.62 5.25 5.04 0.27", "77 (InGa2Zn) 1.89 2.21 2.15 2.01 2.29 2.17 0.35", "78 (In2Ga) 1.85 2.12 6.46 5.97 6.74 6.45 0.07", "79 (In2GaZn) 1.98 2.29 -2.48 -2.38 -2.60 -2.48 0.69", "80 (In2Zn) 1.97 2.15 5.77 5.47 5.91 5.75 0.32", "81 (In2Ga2) 1.87 2.55 -2.19 -2.04 -2.28 -2.19 0.97", "82 (InZn3) 1.95 2.18 2.49 2.27 2.63 2.49 0.77", "83 (InGaZn2) 1.80 2.29 2.28 2.15 2.43 2.29 0.97", "84 (In3Zn) 2.00 2.17 -1.72 -1.65 1.79 -1.71 0.94", "85 (In2Zn2) 2.01 2.16 -3.71 -3.63 -3.79 -3.69 0.70", "86 (InGaZn2) 1.89 2.42 -3.08 -2.92 -3.23 -3.09 0.82", "87 (InGaZn) 1.81 2.10 4.37 4.05 4.59 4.37 0.85", "88 (InZn3) 2.00 2.14 3.13 2.87 3.31 3.11 0.53", "89 (GaZn2) 1.84 1.96 4.23 3.95 4.40 4.22 0.30", "90 (InGaZn) 1.80 2.17 5.53 5.10 5.70 5.53 0.86", "91 (InGaZn) 1.91 2.06 3.29 3.04 3.42 3.29 0.37", "92 (In2Zn2) 2.00 2.35 -2.06 -2.00 2.18 -2.06 0.99", "93 (InGaZn2) 1.85 2.55 1.89 1.68 2.04 1.88 0.95", "94 (Ga2Zn) 1.83 1.93 5.57 5.13 5.73 5.57 0.69", "95 (In2Zn2) 1.98 2.19 -3.99 -3.72 -4.26 -3.97 0.29", "96 (InGaZn) 1.81 2.16 -3.41 -3.20 -3.54 -3.42 0.94", "97 (Ga2Zn) 1.83 2.01 5.34 4.92 5.57 5.35 0.64", "98 (Ga2Zn) 1.83 1.94 5.00 4.59 5.18 5.01 0.67", "99 (In3Zn) 1.95 2.46 2.55 2.25 2.71 2.53 0.89", "100 (In3Zn) 2.07 2.32 2.93 2.73 3.13 2.92 0.26", "101 (InGaZn) 1.87 2.03 4.01 3.73 4.18 4.01 0.57", "102 (GaZn3) 1.87 2.08 -1.25 -1.19 -1.36 -1.26 0.65", "103 (InGaZn) 1.85 2.17 3.82 3.60 3.96 3.81 0.42", "104 (In3Zn) 2.00 2.49 -2.48 -2.35 -2.65 -2.48 0.87", "105 (In2GaZn) 1.91 2.55 2.92 2.62 3.11 2.92 0.49", "106 (In3Zn) 2.15 2.29 -1.29 -1.29 -1.38 -1.29 0.82", "107 (InGaZn2) 1.85 2.28 2.95 2.66 3.12 2.95 0.81", "108 (In4) 2.08 2.34 2.40 2.13 2.58 2.39 0.15", "109 (Ga2Zn) 1.84 2.22 4.97 4.59 5.16 4.97 0.48", "110 (GaZn2) 1.80 1.97 4.53 -4.12 4.73 4.53 0.94", "111 (InGa2) 1.81 2.14 4.49 4.21 4.63 4.51 0.43", "112 (InGa2) 1.85 2.19 6.93 6.52 7.10 6.95 0.23", "113 (InGa2Zn) 1.90 2.24 2.32 2.16 2.43 2.32 0.40", "114 (In2GaZn) 1.87 2.16 -2.32 -2.21 -2.43 -2.32 0.72", "115 (InGa2) 1.86 2.20 4.22 3.93 4.38 4.23 0.58", "116 (In2Zn2) 1.93 2.43 1.82 1.64 1.96 1.84 0.23", "117 (InZn3) 1.91 2.14 2.45 2.34 2.51 2.44 0.96", "118 (In2Ga) 1.86 2.16 5.27 4.92 5.51 5.27 0.70", "119 (InGaZn) 1.82 2.15 5.11 4.66 5.33 5.11 0.37", "120 (InGa2) 1.83 2.22 4.14 3.81 4.34 4.15 0.73", "121 (In2Zn2) 1.91 2.29 -1.98 -1.89 -1.94 -1.96 0.78", "122 (InGa2Zn) 1.84 2.27 -2.98 -2.82 -3.11 -2.99 0.47", "123 (InGaZn) 1.85 2.13 4.62 4.28 4.83 4.61 0.34", "124 (In2Zn2) 1.99 2.13 2.42 2.34 2.52 2.41 0.34", "125 (In3) 2.09 2.17 5.92 5.41 6.22 5.91 0.12", "126 (InGaZn2) 1.90 2.32 -1.01 -1.00 -1.02 -1.02 0.91", "127 (InGaZn) 1.87 2.09 3.94 3.65 4.10 3.94 0.58", "128 (In2Ga) 1.79 2.10 4.54 4.18 4.77 4.53 0.62", "129 (Ga3) 1.84 1.95 6.10 5.67 6.29 6.12 0.31", "130 (Ga2Zn) 1.82 1.97 5.53 5.07 5.75 5.54 0.55", "131 (InGa2) 1.84 2.26 4.97 4.68 5.19 4.99 0.79", "132 (InGa2) 1.84 2.23 5.12 4.70 5.35 5.14 0.73", "133 (Ga2Zn) 1.82 1.94 4.74 4.37 4.94 4.76 0.25", "134 (Ga3) 1.82 2.10 5.24 4.89 5.41 5.26 0.67", "135 (Ga2Zn) 1.85 1.99 4.78 4.41 5.01 4.79 0.36", "136 (In3Ga) 1.88 2.44 3.21 2.99 3.34 3.20 0.46", "137 (In3) 2.06 2.20 -3.32 -3.00 -3.57 -3.29 0.57", "138 (GaZn3) 1.86 2.08 -2.42 -2.35 -2.53 -2.45 0.16", "139 (InGa2) 1.82 2.20 6.33 5.97 6.54 6.35 0.73", "140 (Ga3) 1.84 1.86 4.99 4.61 5.19 5.00 0.22", "141 (In2Ga) 1.81 2.14 4.84 4.28 5.17 4.85 0.68", "142 (In2Zn) 1.97 2.09 4.22 3.87 4.48 4.22 0.88", "143 (InGa2) 1.80 2.25 4.78 4.34 5.04 4.81 0.85", "144 (InZn3) 1.92 2.13 -3.32 -3.17 -3.44 -3.31 0.72", "145 (In3Ga) 1.90 2.32 -2.88 -2.78 -2.97 -2.88 0.75", "146 (InGaZn) 1.87 2.05 -2.28 -2.05 -2.45 -2.30 0.87", "147 (In3Zn) 1.96 2.30 3.17 2.91 3.35 3.18 0.34", "148 (InGaZn2) 1.94 2.22 -0.84 -0.85 -0.81 -0.83 0.46", "149 (InGaZn) 1.83 2.09 4.20 3.76 4.42 4.20 0.43", "150 (In2GaZn) 1.90 2.40 2.89 2.70 3.04 2.89 0.74", "151 (In2Zn2) 1.89 2.38 -2.09 -2.01 -2.25 -2.11 0.95", "152 (In2GaZn) 1.86 2.49 3.69 3.46 3.84 3.67 0.59", "153 (InGa2Zn) 1.84 2.41 -3.48 -3.22 -3.64 -3.49 0.54", "154 (InGa2) 1.82 2.18 4.98 4.58 5.24 5.00 0.52", "155 (InGaZn) 1.83 2.14 -3.86 -3.70 -4.02 -3.87 0.74", "156 (In2Zn2) 1.96 2.17 3.24 2.98 3.46 3.24 0.18", "157 (In2Ga) 1.89 2.20 5.22 5.01 5.33 5.22 0.25", "158 (In2Ga) 1.82 2.20 4.66 4.28 4.88 4.67 0.58", "159 (In2Zn) 1.96 2.04 4.60 4.24 4.82 4.59 0.60", "160 (InGaZn) 1.84 2.06 -5.04 -4.77 -5.25 -5.03 0.92", "161 (In3Zn) 1.95 2.30 3.08 2.95 3.14 3.07 0.66", "162 (In2Zn2) 1.91 2.25 -1.87 -1.77 -1.94 -1.85 0.96", "163 (Ga2Zn) 1.80 2.03 4.62 4.22 4.81 4.63 0.54", "164 (InGaZn) 1.84 2.16 4.56 4.25 4.77 4.56 0.13", "165 (InGa2Zn) 1.87 2.22 -2.66 -2.54 -2.75 -2.67 0.86", "166 (InGa2) 1.84 2.17 4.44 4.14 4.63 4.45 0.34", "167 (InGaZn) 1.82 2.12 4.88 4.58 5.03 4.89 0.37"], "mean_size_of_C_Q_MHz": {"all": {"r²SCAN": 3.72, "LAK": 3.46, "HSE06": 3.89, "semicore r²SCAN": 3.73}, "the 51 with 3 metals": {"r²SCAN": 4.78, "LAK": 4.43, "HSE06": 4.98, "semicore r²SCAN": 4.79}, "the 45 with 4 metals": {"r²SCAN": 2.52, "LAK": 2.37, "HSE06": 2.65, "semicore r²SCAN": 2.52}}}, "run_times": ["r²SCAN ground state, with core levels and field gradients, in VASP (168 atoms): 1,008 s on 16 vCPUs (AMD EPYC).", "LAK ground state, with core levels and field gradients, in VASP (168 atoms): 863 s on 16 vCPUs (AMD EPYC).", "HSE06 ground state, with core levels and field gradients, in VASP (168 atoms): 3,042 s on 16 vCPUs (Intel Xeon).", "semicore r²SCAN ground state, with core levels and field gradients, in VASP (168 atoms): 2,974 s on 16 vCPUs (AMD EPYC)."]}